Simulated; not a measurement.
{"formula": "K3Mn2Br3Cl4", "space_group": "Immm", "property": "relaxed structure and formation energy", "method": {"name": "r²SCAN+U+rVV10 (U = 1.7 eV on Mn)", "program": "dft", "known_error": "On oxides and halides with a U in our tests, it missed measured formation enthalpies by 0.03 eV per atom and volumes by 2% on average. Its competing phases and elements may have used any of our builds. Put on one zero, their energies agreed within 0.13 meV per atom in nine of ten, but about one magnetic run in fifty ended in another state."}, "notes": ["A learned potential took the relaxation's first steps, and DFT finished it. No distortion of lower symmetry was looked for, except any that an order of spins or orbitals brings, so the crystal may be unstable against one.", "The hull is built from a list of measured and predicted phases of these elements, in the same method. Most of those were relaxed by a learned potential and then loosely by DFT, which in a few left the potential's cell as it was.", "The energies of the metals with a U, and of O₂, F₂ and Cl₂, each have a shift that is fitted to measured formation enthalpies.", "A label such as K1 counts that element's sites, in the structure's order.", "The formation energy is relative to bcc K, Mn's fitted energy, solid Br₂ and Cl₂'s fitted energy.", "Our list of phases has no other structure of this formula, so none was compared.", "Its gap is called direct or indirect in the zone of the magnetic cell, which is twice as large as the crystal's primitive cell and folds its bands.", "In our tests on five chlorides and bromides, the gap in r²SCAN with a U was up to 1.5 eV too narrow.", "r²SCAN+U+rVV10 can choose the wrong magnetic order, or give one to a crystal that really has none."], "structure": {"cell": {"a": 4.989, "b": 5.295, "c": 26.014}, "sites": [["K", "2a", 0, 0, 0], ["K", "4i", 0, 0, 0.1826], ["Mn", "4i", 0, 0, 0.3942], ["Br", "2c", 0.5, 0.5, 0], ["Br", "4j", 0.5, 0, 0.0973], ["Cl", "4i", 0, 0, 0.2998], ["Cl", "4j", 0.5, 0, 0.3975]], "relaxed_in": "r²SCAN+U+rVV10 (U = 1.7 eV on Mn)", "before_relaxation": {"source": "a calculated one from the Alexandria database", "space_group": "Immm", "cell": {"a": 5.042, "b": 5.375, "c": 26.358}, "sites": [["K", "2a", 0, 0, 0], ["K", "4i", 0, 0, 0.1833], ["Mn", "4i", 0, 0, 0.3943], ["Br", "2c", 0.5, 0.5, 0], ["Br", "4j", 0.5, 0, 0.0981], ["Cl", "4i", 0, 0, 0.3013], ["Cl", "4j", 0.5, 0, 0.3972]]}}, "values": {"formation_energy_eV_per_atom": -1.788, "energy_above_hull_meV_per_atom": 45, "band_gap_eV": 4.3, "gap_is_direct": false, "least_direct_gap_eV": 4.43, "density_g_per_cm3": 2.94, "volume_Å3_per_atom": 28.63, "magnetic_order": "antiferromagnetic", "kind_of_order_is_decided_in_this_method": true, "net_moment_μB_per_formula_unit": 0.0, "dimensions_of_bonding": 3, "is_polar": false, "nearest_neighbours_Å": {"Mn–Cl": 2.46, "Mn–Br": 2.66, "K–Cl": 3.05, "K–Br": 3.34}, "neighbours": {"K1": "8 Br (4 at 3.55 and 4 at 3.64 Å) and 4 Cl at 3.76 Å [KBr₈Cl₄ cuboctahedron]", "K2": "7 Cl (1 at 3.05, 2 at 3.37 and 4 at 3.67 Å) and 2 Br at 3.34 Å", "Mn": "3 Cl (1 at 2.46 and 2 at 2.50 Å) and 3 Br (2 at 2.66 and 1 at 2.75 Å) [MnCl₃Br₃ octahedron, angles 85 to 95°]", "Br1 and Br2": "2 Mn at 2.66 to 2.75 Å (170 to 180° apart) and 4 K at 3.34 to 3.64 Å", "Cl1": "1 Mn at 2.46 Å and 5 K (1 at 3.05 and 4 at 3.67 Å)", "Cl2": "2 Mn at 2.50 Å (176° apart) and 4 K (2 at 3.37 and 2 at 3.76 Å)"}, "lowest_mixture_of_other_formulas": [{"formula": "KMnCl3", "space_group": "Pnma", "share_of_atoms": 0.556, "formation_energy_eV_per_atom": -1.919, "structure_is_from": "the Materials Project"}, {"formula": "K4MnBr6", "space_group": "R-3c", "share_of_atoms": 0.306, "formation_energy_eV_per_atom": -1.795, "structure_is_from": "the Materials Project"}, {"formula": "KMnBr3", "space_group": "Pnma", "share_of_atoms": 0.139, "formation_energy_eV_per_atom": -1.572, "structure_is_from": "the Materials Project"}], "energy_above_that_mixture_meV_per_atom": 45}, "notes_on_the_results": {"notes": ["Through its 3 Br and 3 Cl, Mn shares corners with 5 Mn (Mn–Cl/Br–Mn 170 to 180°). That count leaves out K.", "Occupations of the d shells' natural orbitals, out of 1 for each spin, with U = 1.7 eV on Mn: Mn, majority 1.00 × 3, 0.99 × 2 and minority 0.10 × 2, 0.03 × 3."]}, "run_times": {"relaxation_and_ground_state": ["The learned potential PET-OMat, first guess at the structure, which DFT may not use (12 atoms): 7 s on 4 vCPUs (Intel Xeon).", "r²SCAN+U+rVV10 single point, 7 runs (12 atoms, spin-polarised): from 11 s (25 k-points, light settings) to 18 s (60 k-points, light settings) on 4 vCPUs (Intel Xeon), summing to 1.8 min.", "r²SCAN+U+rVV10 single point, 10 runs (spin-polarised): from 6 s (24 atoms, 24 k-points, light settings) to 24 s (24 atoms, 60 k-points) on 16 vCPUs (Intel Xeon), summing to 1.8 min.", "r²SCAN+U+rVV10 relaxation (12 atoms, 25 k-points, spin-polarised, 4 steps): 9 s on 16 vCPUs (Intel Xeon).", "r²SCAN+U+rVV10 single point with band energies, 3 runs (24 atoms, 60 k-points, spin-polarised): from 38 s (bands at 30 k-points) to 60 s (bands at 65 k-points) on 16 vCPUs (Intel Xeon), summing to 2.4 min.", "Together these used 76 vCPU-minutes."]}}